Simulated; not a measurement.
{"formula": "Ni2Mn3V(PO4)6", "space_group": "P1", "property": "relaxed structure and formation energy", "method": {"name": "r²SCAN+U (U = 2.4 eV on Ni, 1.7 eV on Mn and 1 eV on V)", "program": "dft", "known_error": "On oxides and halides with a U in our tests, it missed measured formation enthalpies by 0.03 eV per atom and volumes by 1% on average. Its competing phases and elements may have used any of our builds. Put on one zero, their energies agreed within 0.13 meV per atom in nine of ten, but about one magnetic run in fifty ended in another state."}, "notes": ["A learned potential took the relaxation's first steps, and DFT finished it. No distortion of lower symmetry was looked for, except any that an order of spins or orbitals brings, so the crystal may be unstable against one.", "The hull is built from a list of measured and predicted phases of these elements, in the same method. Most of those were relaxed by a learned potential and then loosely by DFT, which in a few left the potential's cell as it was.", "The energies of the metals with a U, and of O₂, F₂ and Cl₂, each have a shift that is fitted to measured formation enthalpies.", "A label such as Ni1 counts that element's sites, in the structure's order.", "The formation energy is relative to Ni's fitted energy, Mn's fitted energy, V's fitted energy, black P (measured enthalpies usually start from red P or else from white P, which lies higher) and O₂'s fitted energy.", "In our tests on oxides, the gap in r²SCAN with a U missed measured ones by 0.5 eV on average, and was about as often too wide as too narrow.", "r²SCAN+U can choose the wrong magnetic order, or give one to a crystal that really has none.", "With a U, an order of the d orbitals can distort a crystal far more than it really does."], "caution": "Some of these results are doubtful; see the notes after them.", "values": {"formation_energy_eV_per_atom": -2.223, "energy_above_hull_meV_per_atom": 54, "band_gap_eV": 0.84, "gap_is_direct": false, "least_direct_gap_eV": 0.91, "density_g_per_cm3": 3.56, "volume_Å3_per_atom": 11.69, "magnetic_order": "ferrimagnetic", "kind_of_order_is_decided_in_this_method": true, "net_moment_μB_per_formula_unit": 2.0, "dimensions_of_bonding": 3, "is_polar": true, "nearest_neighbours_Å": {"P–O": 1.49, "Mn–O": 1.85, "V–O": 1.85, "Ni–O": 2.02}, "neighbours": {"Ni1 and Ni2": "6 O at 2.02 to 2.20 Å", "Mn1 and Mn2": "6 O at 1.88 to 2.23 Å [MnO₆ octahedron, uneven bonds, angles 77 to 102°]", "Mn3": "6 O (3 at 1.85 and 3 at 1.93 Å) [MnO₆ octahedron, angles 79 to 98°]", "V": "6 O at 1.85 to 1.97 Å [VO₆ octahedron, angles 80 to 98°]", "P1, P2, P3, P4, P5 and P6": "4 O at 1.49 to 1.57 Å", "O1, O2, O10, O14, O17, O21 and O22": "1 P at 1.54 to 1.57 Å, 1 Mn at 1.93 to 1.97 Å and 1 Ni at 2.09 to 2.20 Å", "O3, O4, O7, O8, O12, O15, O19, O23 and O24": "1 P at 1.49 to 1.53 Å and 1 Mn at 1.85 to 2.03 Å (P–O–Mn 150 to 157°)", "O5 and O6": "1 P at 1.52 Å, 1 Ni at 2.02 Å and 1 Mn at 2.21 to 2.23 Å", "O9, O13 and O18": "1 P at 1.55 to 1.56 Å, 1 V at 1.96 to 1.97 Å and 1 Ni at 2.10 to 2.18 Å", "O11, O16 and O20": "1 P at 1.52 to 1.54 Å and 1 V at 1.85 to 1.87 Å (P–O–V 151 to 155°)"}, "shortest_distances_of_other_pairs_Å": {"Ni–Mn": 2.86, "Ni–V": 2.87}, "lowest_mixture_of_other_formulas": [{"formula": "MnPO4", "space_group": "P2_1/c", "share_of_atoms": 0.5, "formation_energy_eV_per_atom": -2.34, "structure_is_by_analogy": true}, {"formula": "Ni2P2O7", "space_group": "P2_1/c", "share_of_atoms": 0.306, "formation_energy_eV_per_atom": -2.1, "structure_is_from": "the Materials Project"}, {"formula": "VO(PO4)", "space_group": "P4/n", "share_of_atoms": 0.194, "formation_energy_eV_per_atom": -2.397, "structure_is_from": "the Materials Project"}], "energy_above_that_mixture_meV_per_atom": 54}, "structure": {"cell": {"a": 8.205, "b": 8.419, "c": 8.422, "alpha": 119.93, "beta": 90.02, "gamma": 118.47}, "sites": [["Ni", "1a", 0, 0, 0], ["Ni", "1a", 0.4991, 0.9918, 0.4964], ["Mn", "1a", 0.135, 0.7087, 0.8563], ["Mn", "1a", 0.3608, 0.2832, 0.6421], ["Mn", "1a", 0.8561, 0.2787, 0.1405], ["V", "1a", 0.6435, 0.7117, 0.3595], ["P", "1a", 0.0443, 0.7781, 0.5355], ["P", "1a", 0.2474, 0.4965, 0.0409], ["P", "1a", 0.4567, 0.213, 0.2543], ["P", "1a", 0.545, 0.7972, 0.7549], ["P", "1a", 0.7475, 0.4922, 0.9559], ["P", "1a", 0.9523, 0.1991, 0.4526], ["O", "1a", 0.0461, 0.8137, 0.7354], ["O", "1a", 0.0846, 0.316, 0.0614], ["O", "1a", 0.1173, 0.1734, 0.4865], ["O", "1a", 0.188, 0.6251, 0.0089], ["O", "1a", 0.2435, 0.9419, 0.5466], ["O", "1a", 0.2586, 0.0552, 0.1005], ["O", "1a", 0.3066, 0.3687, 0.8794], ["O", "1a", 0.3805, 0.8215, 0.8152], ["O", "1a", 0.4085, 0.6707, 0.2406], ["O", "1a", 0.449, 0.1738, 0.4165], ["O", "1a", 0.5115, 0.4463, 0.3337], ["O", "1a", 0.525, 0.5895, 0.7019], ["O", "1a", 0.5634, 0.8326, 0.5887], ["O", "1a", 0.5871, 0.3087, 0.7581], ["O", "1a", 0.6139, 0.1784, 0.1773], ["O", "1a", 0.6726, 0.6019, 0.114], ["O", "1a", 0.7484, 0.984, 0.9171], ["O", "1a", 0.7515, 0.0096, 0.4251], ["O", "1a", 0.8197, 0.3764, 0.9976], ["O", "1a", 0.8883, 0.8169, 0.4948], ["O", "1a", 0.9087, 0.6815, 0.948], ["O", "1a", 0.9375, 0.1644, 0.2501], ["O", "1a", 0.9752, 0.4076, 0.6066], ["O", "1a", 0.9901, 0.5484, 0.3769]], "relaxed_in": "r²SCAN+U (U = 2.4 eV on Ni, 1.7 eV on Mn and 1 eV on V)", "before_relaxation": {"source": "a calculated one from the Materials Project", "space_group": "R3", "cell": {"a": 8.586, "c": 20.605}, "sites": [["Ni", "3a", 0, 0, 0], ["Ni", "3a", 0, 0, 0.4994], ["Mn", "3a", 0, 0, 0.1417], ["Mn", "3a", 0, 0, 0.6419], ["Mn", "3a", 0, 0, 0.8575], ["V", "3a", 0, 0, 0.3571], ["P", "9b", 0.0011, 0.2932, 0.7493], ["P", "9b", 0.0009, 0.7068, 0.2494], ["O", "9b", 0.002, 0.1972, 0.687], ["O", "9b", 0.0021, 0.8025, 0.187], ["O", "9b", 0.0078, 0.813, 0.3108], ["O", "9b", 0.0167, 0.1806, 0.4218], ["O", "9b", 0.0218, 0.836, 0.926], ["O", "9b", 0.1349, 0.4671, 0.4786], ["O", "9b", 0.1684, 0.4853, 0.7413], ["O", "9b", 0.1706, 0.6853, 0.2423]]}}, "notes_on_the_results": {"notes": ["The crystal's relaxation began in space group R3 with 36 atoms in the primitive cell, and didn't keep that symmetry.", "Through its 6 O, Ni1 shares faces with 2 Mn, and corners with 6 P. Through its 6 O, Ni2 shares faces with 1 Mn and 1 V, and corners with 6 P. Through its 6 O, each Mn shares a face with 1 Ni, and corners with 6 P. Through its 6 O, V shares a face with 1 Ni, and corners with 6 P. Through its 4 O, each P shares corners with 2 Ni, 3 Mn and 1 V.", "No other structure of this formula was found to lie lower.", "In rougher runs, whose k-points may differ, another magnetic order lies only 3.7 meV per Ni or Mn or V atom above the one that is given, and has a gap in r²SCAN+U that is about 0.3 eV wider.", "Occupations of the d shells' natural orbitals, out of 1 for each spin, with U = 1.7 eV on Mn and 2.4 eV on Ni and 1 eV on V: Ni1, majority 1.00 × 4, 0.99 and minority 1.00 × 2, 0.99, 0.12, 0.10; Ni2, majority 1.00 × 4, 0.99 and minority 1.00 × 2, 0.99, 0.12, 0.10; Mn3, majority 0.99 × 3, 0.48, 0.45 and minority 0.29, 0.28, 0.15, 0.14, 0.12; Mn2, majority 1.00, 0.99 × 2, 0.97, 0.39 and minority 0.22, 0.15, 0.09, 0.07, 0.06. Other sites are left out.", "The electrons with a U may settle in several states, and this is the lowest that a search found in this cell. The orbitals with a U have less symmetry than the starting structure, and the atoms were free to follow.", "The band gap runs from the top of the valence bands at the zone-boundary point k = (0, 0.5, 0) in the minority spin to the bottom of the conduction bands at the zone-boundary point k = (0, 0.5, 0) in the other. The least direct gap within one spin lies at a point near k = (0, 0.32, 0). Here k is in the reciprocal axes of the conventional cell."]}, "run_times": {"relaxation_and_ground_state": ["The learned potential PET-OMat, first guess at the structure, which DFT may not use (36 atoms): 10 s on 4 vCPUs (AMD EPYC).", "r²SCAN+U single point (36 atoms, 3×3×3 k-mesh, spin-polarised): 47 s on 16 vCPUs (AMD EPYC).", "r²SCAN+U search for the lowest filling of the orbitals, 3 runs (36 atoms, spin-polarised, light settings): from 75 s (8 k-points) to 30 min (9 k-points) on 4 vCPUs (AMD EPYC), summing to 37 min.", "r²SCAN+U single point, 106 runs (spin-polarised): from 22 s (36 atoms, 3×3×3 k-mesh, light settings) to 4.3 min (72 atoms, 72 k-points) on 16 vCPUs, summing to 2.2 h.", "r²SCAN+U relaxation, 4 runs (36 atoms, spin-polarised): from 77 s (3×3×3 k-mesh, 8 steps) to 4.7 min (48 k-points, 18 steps) on 16 vCPUs (AMD EPYC), summing to 10 min.", "r²SCAN+U single point with band energies, 2 runs (36 atoms, 144 k-points, spin-polarised): 3.1 min (bands at 46 k-points) and 4.6 min (bands at 229 k-points) on 16 vCPUs (AMD EPYC).", "Together these used 42 vCPU-hours."]}}